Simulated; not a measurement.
{"formula": "La2Pt3CuSi4", "space_group": "P-4m2", "property": "optical response and colour of a metal", "method": {"name": "r²SCAN", "program": "dft", "known_error": "In our tests on 21 metals, its reflectance near 633 nm missed the measured one by 4 percentage points in the median, but by 19 to 28 in copper, TiN and AuAl₂, and in an earlier test by 38 in VN."}, "notes": ["The spectrum is that of independent particles, without local fields or spin–orbit coupling. The free electrons' damping isn't calculated, but taken as 0.1 eV. The transitions between bands are smeared by 0.1 eV, and their lifetimes, which would smooth peaks and dips, are left out.", "A reflectance is a flat surface's at normal incidence, and the colour is that of its mirror reflection in daylight. They and ε are means over polarisations. The film is free-standing and has that mean ε, and the sunlight is AM1.5G. The sphere is far smaller than the wavelength, and a value for a range is a mean over photon energy.", "r²SCAN misplaces the f levels of La, so the transitions from or to them are unreliable.", "The lowest plasmon is taken as the first energy at which ε₁ rises through zero with an ε₂ under 2, or under 5 if that zero is sharp. The strongest peak of energy loss can lie far higher. Over 8 eV ε₁ often grazes zero, so the plasmon can be many eV wide, and another zero could have counted. Its energy hasn't been tested against measurement."], "structure": {"cell": {"a": 4.272, "c": 9.897}, "sites": [["La", "2g", 0, 0.5, 0.2507], ["Pt", "1a", 0, 0, 0], ["Pt", "2g", 0, 0.5, 0.6199], ["Cu", "1b", 0.5, 0.5, 0], ["Si", "1c", 0.5, 0.5, 0.5], ["Si", "1d", 0, 0, 0.5], ["Si", "2g", 0, 0.5, 0.8714]], "relaxed_in": "r²SCAN", "starting_structure": "a calculated one from the Alexandria database"}, "values": {"unscreened_plasma_energy_of_free_electrons_eV": 4.71, "least_unscreened_plasma_energy_over_polarisations_eV": 3.34, "polarisation_of_plasmon_and_onset": "across c", "lowest_plasmon_eV": 15.69, "interband_onset_eV": null, "reflectance_percent": {"450 nm": 40, "550 nm": 43, "633 nm": 45, "650 nm": 45}, "permittivity_at_633_nm": {"ε1": 1.4, "ε2": 12}, "interband_ε2": {"0.5 eV": 49, "0.75 eV": 34, "1 eV": 26, "1.25 eV": 21, "1.5 eV": 15, "2 eV": 12, "3 eV": 10, "5 eV": 8.1}, "colour_CIELAB": {"L*": 72, "a*": 2, "b*": 4, "C*": 4}, "sunlight_absorbed_by_an_opaque_piece_percent": 44, "daylight_through_a_10_nm_film_percent": 36, "width_of_hyperbolic_range_eV": 0.0, "absorption_of_a_small_sphere_in_water_um2_per_um3": {"400 to 700 nm": 20, "700 to 1350 nm": 7.9}, "mean_interband_ε2_from_800_to_2500_nm": 27}, "ground_state": {"method": "r²SCAN", "program": "dft", "energy_above_hull_meV_per_atom": 0, "magnetic_order": "none"}, "notes_on_the_results": {"notes": ["The free electrons' plasma energy is 4.71 eV (5.3 across c and 3.3 along c). The plasmon is given for light polarised across c, where the crystal conducts best. That polarisation's ε₁ first rises through zero at 1.79 eV, but with an ε₂ of 10 that is too damped to count as a plasmon. The lowest zero that is sharp, or has little loss, is the plasmon at 15.69 eV.", "Up to 8 eV, the mean ε₂ of the transitions between bands has a local peak of 10 at 4.4 eV. For light polarised across c, the ε₂ of the transitions between bands is already over 1 at 0.3 eV, the lowest energy that is looked at, so no onset is given. A clear window, in which it stays under 1 just above the plasmon, is looked for only where the plasmon lies under 5 eV.", "At 633 nm, by axis, ε is 3.7 + 13i across c and −3.2 + 9.3i along c. Depending on the polarisation, it reflects 43% across c and 50% along c, a contrast of 7 points.", "The absorption of a small sphere of it in water has no strong, clear peak between 0.5 and 5 eV, but rises to 55 μm² per μm³ by 5 eV. The sphere's plasmon needs ε₁ near −3.5 and a small ε₂.", "From 5.68 eV to 7.25 eV, ε₁ is negative for one polarisation and positive for another, and that is the widest of several such stretches. But to count as hyperbolic it has to be larger in size than ε₂ in both, and no such range is 0.05 eV wide. Within that stretch it comes nearest at 6.56 eV, where ε is 1.2 + 7.6i across c and −0.85 + 7.1i along c."]}, "run_times": {"this_property": ["r²SCAN single point with independent-particle optics (10 atoms, 294 k-points, 93 empty bands, k·p interpolation between the k-points): 44 min on 4 vCPUs (Intel Xeon 6975P-C)."]}}